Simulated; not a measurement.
{"formula": "CsRe6S8Br3", "space_group": "P2_1/c", "property": "orbital make-up of the electronic states", "method": {"name": "r²SCAN, with Löwdin's projections of the states", "program": "our DFT code", "known_error": "In our tests on 61 crystals, our DFT code and VASP agreed within 0.05 eV on a centre and 1 point on a share nine times in ten, but another choice of orbitals often changes a share by 10 to 60% of itself, and typically moves a centre by 0.1 eV, or by 0.3 for an early metal's d and 0.7 for a metal's p."}, "notes": ["Our DFT code projects the states on free atoms' orbitals, made orthogonal by Löwdin's method, and our own script averages over energy, so counts and shares are approximate.", "A shell's centre is the mean energy of the middle 80% of its filled states, over all its element's atoms, and its marks are the means around their 10% and 90% points. Its count includes its share of the bonds, so a formally empty shell has one too.", "Energies are from the valence-band top, and states are counted down to −12 eV, or −17 for Cs 5p, S 3p and Br 4p. A shell may have gaps between its marks, so its centre is a mean and needn't be a level. Weight in a distant band can pull a mark far out, and the centre too.", "The shares of the highest filled and the lowest empty state are means over any states that are degenerate with them. Those within 0.3 eV can differ, since a flatter band nearby can outweigh that state.", "The rest of the states lies in shells that aren't named, such as most elements' outer s, or in no orbital, as between the atoms. Most metals' empty p shells aren't projected on, so their neighbours' counts and shares take in part of that weight.", "The empty d shell of Cs isn't projected on, so the other atoms' shares take in part of that weight.", "These states are calculated without spin–orbit coupling, which would split Br 4p, Cs 5p and Re 5d.", "The remaining notes are on the crystal's structure and ground state.", "The gap in r²SCAN is typically 20 to 30% too narrow, by our tests."], "caution": "The crystal's structure or ground state is in some doubt; see the notes after the results.", "values": {"filled_shells": {"Cs 5p": {"electrons_per_atom": 6.0, "centre_eV": -7.83, "lower_mark_eV": -7.9, "upper_mark_eV": -7.8}, "Re 5d": {"electrons_per_atom": 5.5, "centre_eV": -3.14, "lower_mark_eV": null, "upper_mark_eV": -0.6}, "S 3p": {"electrons_per_atom": 4.4, "centre_eV": -3.21, "lower_mark_eV": null, "upper_mark_eV": -0.7}, "Br 4p": {"electrons_per_atom": 5.4, "centre_eV": -2.23, "lower_mark_eV": -4.1, "upper_mark_eV": -0.6}}, "shares_within_0.3_eV_of_the_valence_band_top_percent": {"Re 5d": 57, "S 3p": 32, "Br 4p": 7, "the rest": 4}, "shares_within_0.3_eV_of_the_conduction_band_bottom_percent": {"Re 5d": 70, "S 3p": 16, "Br 4p": 4, "the rest": 9}, "shares_of_the_highest_filled_state_percent": {"S 3p": 57, "Re 5d": 26, "Br 4p": 15, "the rest": 2}, "shares_of_the_lowest_empty_state_percent": {"Re 5d": 67, "S 3p": 20, "Br 4p": 3, "the rest": 10}}, "structure": {"cell": {"a": 6.395, "b": 19.088, "c": 15.781, "beta": 106.32}, "sites": [["Cs", "4e", 0.035, 0.0218, 0.2482], ["Re", "4e", 0.1705, 0.7378, 0.4588], ["Re", "4e", 0.2427, 0.2402, 0.4561], ["Re", "4e", 0.4223, 0.6653, 0.0478], ["Re", "4e", 0.4592, 0.705, 0.6046], ["Re", "4e", 0.4687, 0.7072, 0.8982], ["Re", "4e", 0.4945, 0.1629, 0.0451], ["S", "4e", 0.1565, 0.6427, 0.9088], ["S", "4e", 0.1558, 0.7219, 0.1068], ["S", "4e", 0.2236, 0.6198, 0.5133], ["S", "4e", 0.2336, 0.7, 0.3235], ["S", "4e", 0.229, 0.1404, 0.9061], ["S", "4e", 0.2282, 0.2195, 0.1042], ["S", "4e", 0.2956, 0.1223, 0.5103], ["S", "4e", 0.3056, 0.2023, 0.3209], ["Br", "4e", 0.3707, 0.547, 0.1143], ["Br", "4e", 0.4428, 0.0448, 0.1121], ["Br", "4e", 0.4663, 0.6373, 0.7522]], "relaxed_in": "r²SCAN", "starting_structure": "a measured one from the Crystallography Open Database"}, "ground_state": {"method": "r²SCAN", "program": "our DFT code", "energy_above_hull_meV_per_atom": 2, "magnetic_order": "none"}, "notes_on_the_results": {"notes": ["Part of Re 5d lies far down, among the s bands, which pull its lower mark down to −5.9 eV, so that isn't given as a value.", "Part of S 3p lies far down, among the s bands, which pull its lower mark down to −5.9 eV, so that isn't given as a value.", "The highest energy at which Cs 5p holds most of the states is −7.75 eV, and the next band begins 0.70 eV above that.", "The remaining notes are on the crystal's structure and ground state.", "Its volume ends 5% larger than in the measured structure from which it began, which is beyond the usual error."]}, "run_times": {"this_property": ["Our DFT code, r²SCAN single point with density of states (72 atoms, 36 k-points, 108-point k-mesh for the density of states): 18 min on 16 vCPUs (Intel Xeon)."]}}